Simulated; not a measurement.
{"formula": "Ni17O4(AsO6)2(AsO4)4", "space_group": "P2/m", "property": "magnetic ground state among collinear orders", "method": {"name": "r²SCAN+U (U = 2.4 eV on Ni)", "program": "dft", "known_error": "On oxides and halides with a U in our tests, it told rightly whether a magnet has a net moment or is an antiferromagnet in 158 of 184, missed measured ordered moments by 0.3 μB on average, and gave an order to 10 of 11 that really have none. Its competing phases and elements may have used any of our builds. Put on one zero, their energies agreed within 0.13 meV per atom in nine of ten, but about one magnetic run in fifty ended in another state."}, "notes": ["The moments are spins alone, and a site's is that within a sphere whose radius is about 0.4 of its atom's shortest bond.", "A label such as Ni1 counts that element's sites, in the structure's order.", "In our tests on oxides of divalent Mn or Ni, the gap in r²SCAN with a U was mostly too narrow, by up to 1.8 eV."], "caution": "Some of these results are doubtful; see the notes after them.", "structure": {"cell": {"a": 9.832, "b": 5.972, "c": 10.279, "beta": 110.58}, "sites": [["Ni", "1a", 0, 0, 0], ["Ni", "2m", 0.2607, 0, 0.7516], ["Ni", "2n", 0.2681, 0.5, 0.2559], ["Ni", "4o", 0.0002, 0.2566, 0.7424], ["Ni", "4o", 0.2563, 0.2562, 0.5042], ["Ni", "4o", 0.2641, 0.2486, 0.0047], ["As", "1b", 0, 0.5, 0], ["As", "1c", 0, 0, 0.5], ["As", "2m", 0.4255, 0, 0.3108], ["As", "2n", 0.4215, 0.5, 0.8081], ["O", "2m", 0.1148, 0, 0.3895], ["O", "2m", 0.1297, 0, 0.8782], ["O", "2m", 0.3704, 0, 0.1349], ["O", "2m", 0.3864, 0, 0.6277], ["O", "2n", 0.1156, 0.5, 0.8914], ["O", "2n", 0.1396, 0.5, 0.3677], ["O", "2n", 0.3714, 0.5, 0.6341], ["O", "2n", 0.389, 0.5, 0.1279], ["O", "4o", 0.1146, 0.2799, 0.1109], ["O", "4o", 0.118, 0.212, 0.6145], ["O", "4o", 0.3716, 0.2337, 0.3702], ["O", "4o", 0.371, 0.2647, 0.8695]], "relaxed_in": "r²SCAN+U (U = 2.4 eV on Ni)", "starting_structure": "a calculated one from the Materials Project"}, "values": {"magnetic_order": "antiferromagnetic", "kind_of_order_is_decided_in_this_method": true, "net_moment_μB_per_formula_unit": 0.0, "site_moments_μB": {"Ni1": [1.67, -1.67], "Ni2": [1.68, -1.68], "Ni3": [1.67, -1.67], "Ni4": [1.67, -1.67], "Ni5": [1.69, -1.69], "Ni6": [1.69, -1.69], "O3": [0.05, -0.05], "O4": [0.07, -0.07], "O6": [0.06, -0.06], "O7": [0.05, -0.05], "O8": [0.08, -0.08], "O10": [0.06, -0.06], "O11": [0.05, -0.05], "O12": [0.05, -0.05]}, "list_of_orders": [{"order": "the ground state's order (spins opposed in all of the Ni4–Ni5 pairs at 2.89 Å, none of the Ni2–Ni5 pairs at 2.96 Å, none of the Ni3–Ni6 pairs at 2.98 Å, all of the Ni4–Ni5 pairs at 4.09 Å, all of the Ni1–Ni2 pairs at 4.22 Å, all of the Ni4–Ni5 pairs at 4.22 Å and all of the Ni6–Ni6 pairs at 4.67 Å)", "energy_meV_per_magnetic_atom": -46}, {"order": "spins opposed in all of the Ni4–Ni5 pairs at 2.89 Å, all of the Ni2–Ni5 pairs at 2.96 Å, all of the Ni3–Ni6 pairs at 2.98 Å, all of the Ni4–Ni5 pairs at 4.09 Å, all of the Ni1–Ni2 pairs at 4.22 Å, all of the Ni4–Ni5 pairs at 4.22 Å and all of the Ni6–Ni6 pairs at 4.67 Å", "energy_meV_per_magnetic_atom": -45}, {"order": "spins opposed in all of the Ni4–Ni5 pairs at 2.89 Å, all of the Ni2–Ni5 pairs at 2.96 Å, all of the Ni3–Ni6 pairs at 2.98 Å, all of the Ni4–Ni5 pairs at 4.09 Å, all of the Ni1–Ni2 pairs at 4.22 Å, all of the Ni4–Ni5 pairs at 4.22 Å and none of the Ni6–Ni6 pairs at 4.67 Å", "energy_meV_per_magnetic_atom": -42}, {"order": "parallel spins", "energy_meV_per_magnetic_atom": 0}]}, "ground_state": {"method": "r²SCAN+U", "program": "dft", "energy_above_hull_meV_per_atom": 0}, "notes_on_the_results": {"notes": ["By their coarse meshes of k-points, the list's energies can be several meV off.", "Spins are opposed in all of the Ni4–Ni5 pairs at 2.88 Å and in none of the Ni4–Ni4 pairs at 2.91 Å. The spins form alternating (100) layers, 2.4 to 4.4 Å apart. The pairs that O bridges at over 140° are Ni–O–Ni at 4.08 to 4.27 Å (164 to 179°), all opposed.", "This is the lowest state found from 70 collinear starts. The list's distances and energies, per Ni, are from rougher runs with fewer k-points, on the structure relaxed from parallel spins. With the two compared states relaxed and with the full k-points, this state lies 47 meV per Ni below parallel spins. The list leaves out further states, from −42 up."]}}